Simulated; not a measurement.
{"formula": "CsNaIn2I4", "space_group": "P2/m", "property": "effective masses", "method": {"name": "r²SCAN+rVV10 without spin–orbit coupling or phonons, as the bare bands' conductivity masses, averaged over each edge's carriers at 300 K", "program": "The DFT code and BoltzTraP2 26.3.1", "known_error": "In our tests against HSE06 with spin–orbit coupling, r²SCAN's mean masses were 8% off for the electrons of 12 semiconductors and 13% off for the holes of nine, which were mostly too light."}, "notes": ["A carrier's mass is the harmonic mean over directions.", "The distance to the next band is the least at one k-point, among the states within 0.1 eV of the edge.", "Spin–orbit coupling on its heavy atoms can change the masses markedly.", "Coordinates of k are in the reciprocal axes of the conventional cell.", "The remaining notes are on the crystal's structure and ground state.", "The gap of a halide in r²SCAN+rVV10 is typically 25 to 35% too narrow, by our tests."], "structure": {"cell": {"a": 8.567, "b": 4.92, "c": 8.715, "beta": 108.9}, "sites": [["Cs", "1a", 0, 0, 0], ["Na", "1f", 0, 0.5, 0.5], ["In", "1e", 0.5, 0.5, 0], ["In", "1g", 0.5, 0, 0.5], ["I", "2m", 0.2453, 0, 0.7274], ["I", "2n", 0.2579, 0.5, 0.2794]], "relaxed_in": "r²SCAN+rVV10", "starting_structure": "a calculated one from the Alexandria database"}, "values": {"electron_mass_mₑ": 0.47, "electron_masses_by_direction_mₑ": {"at 6° from c": 0.35, "along b": 0.41, "at 6° from the normal to the bc plane": 0.96}, "electron_density_of_states_mass_mₑ": 0.49, "effective_density_of_conduction_states_at_300_K_per_cm3": 8.6e+18, "conduction_bottom_at": "zone-boundary point k = (0.5, 0, 0)", "distance_to_the_next_conduction_band_eV": 0.74, "hole_mass_mₑ": 1.3, "hole_masses_by_direction_mₑ": {"at 4° from a": 1.0, "along b": 1.6, "at 4° from the normal to the ab plane": 1.7}, "hole_density_of_states_mass_mₑ": 1.8, "effective_density_of_valence_states_at_300_K_per_cm3": 6e+19, "valence_top_at": "zone-boundary point k = (0, 0.5, 0.5)", "distance_to_the_next_valence_band_eV": 0.87}, "ground_state": {"method": "r²SCAN+rVV10", "program": "dft", "energy_above_hull_meV_per_atom": 96, "magnetic_order": "none"}, "run_times": {"this_property": ["r²SCAN+rVV10 single point with band energies, 6 runs (8 atoms, 32 k-points): from 10 s (bands at 82 k-points) to 29 s (bands at 320 k-points) on 16 vCPUs (Intel Xeon), summing to 99 s.", "BoltzTraP2, band interpolation and Boltzmann transport (8 atoms, 2 bands, 621 irreducible k-points): 20 s on 4 vCPUs (AMD EPYC).", "Together these used 28 vCPU-minutes."]}}